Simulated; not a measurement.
{"material": "amorphous Hf₅₄Mg₃₈Sr₈ oxynitride with 6% N", "nominal_atomic_percent": {"Hf": 21.64, "Mg": 15.23, "N": 3.6, "O": 56.33, "Sr": 3.21}, "how_its_cells_were_made": "The learned potential PET-MAD-S 1.6 cooled 6 melts of about 101 atoms (starting temperature 4300 to 4500 K) at 94 to 99 K/ps, with its pressure corrected to DFT's, to 45% of their starting temperature, and then to 300 K in a few ps. VASP, in r²SCAN+rVV10 without spin, then relaxed each glass's atoms and volume at 0 K. Springs kept the hot anions from pairing. So fast a quench leaves more disorder than a real glass has, and the composition may really crystallise or unmix.", "cell": "Number 2 of 6. One cell's values scatter about the glass's.", "atoms_in_the_cell": {"Hf": 22, "Mg": 16, "N": 4, "O": 57, "Sr": 3}, "structure": {"method": "A learned potential's quench, last relaxed in r²SCAN+rVV10 by our DFT code.", "cubic_cell_side_angstrom": 10.841, "positions_angstrom": {"Hf": [[5.01, 1.81, 0.51], [1.77, 3.95, 10.46], [9.7, 0.4, 6.64], [8.38, 0.19, 1.66], [7.32, 1.97, 4.92], [2.19, 2.37, 2.44], [9.71, 1.93, 10.09], [9.64, 5.86, 9.62], [7.95, 7.4, 1.12], [1.19, 5.6, 7.32], [3.69, 10.49, 8.64], [10.59, 6.33, 4.56], [2.83, 5.52, 4.39], [7.48, 5.17, 3.99], [3.88, 2.04, 6.0], [0.73, 10.83, 3.46], [5.82, 7.95, 3.95], [4.85, 7.29, 6.86], [9.91, 3.31, 2.59], [0.23, 6.79, 1.64], [5.41, 9.45, 0.86], [7.39, 4.06, 0.42]], "Mg": [[4.42, 5.74, 1.38], [9.34, 3.78, 6.43], [1.3, 2.32, 7.79], [10.29, 8.09, 7.84], [6.78, 7.02, 9.09], [4.76, 3.47, 3.17], [0.16, 9.45, 0.23], [6.18, 10.04, 6.26], [8.93, 9.21, 3.82], [7.77, 7.24, 6.37], [6.58, 2.1, 8.11], [4.01, 0.12, 3.69], [4.52, 4.28, 9.05], [2.95, 8.26, 2.59], [5.71, 4.43, 6.36], [2.11, 0.73, 10.73]], "N": [[4.24, 10.84, 10.6], [6.08, 6.29, 5.39], [9.77, 7.58, 0.24], [7.58, 5.89, 10.56]], "O": [[9.2, 3.9, 10.14], [10.56, 2.14, 6.73], [6.79, 8.46, 10.56], [2.96, 6.47, 6.31], [6.77, 6.61, 2.7], [1.49, 6.97, 3.61], [1.5, 8.23, 1.21], [7.46, 9.2, 2.11], [10.29, 4.8, 7.84], [10.49, 10.19, 5.12], [5.37, 1.03, 5.11], [6.3, 3.6, 4.22], [1.01, 4.9, 5.38], [2.71, 0.98, 7.33], [4.84, 9.45, 2.79], [9.54, 7.37, 3.08], [3.05, 2.49, 0.29], [4.69, 8.85, 5.46], [5.57, 3.99, 1.44], [1.78, 10.01, 9.63], [3.66, 8.62, 8.03], [10.12, 10.03, 2.38], [7.78, 0.44, 6.25], [3.42, 5.12, 10.54], [8.29, 4.6, 2.16], [6.47, 8.34, 7.55], [6.04, 2.95, 9.94], [7.45, 8.71, 4.97], [2.66, 1.51, 4.39], [1.72, 0.5, 1.74], [4.1, 6.72, 3.35], [10.78, 5.06, 2.89], [5.36, 5.83, 8.18], [4.37, 7.73, 0.84], [9.55, 0.0, 10.79], [7.4, 3.21, 6.62], [8.76, 2.22, 1.14], [8.89, 3.33, 4.41], [8.67, 7.06, 8.22], [2.98, 4.29, 2.7], [0.2, 7.38, 6.2], [5.51, 0.24, 7.92], [4.83, 3.04, 7.49], [8.82, 5.75, 5.41], [0.34, 1.98, 3.47], [0.7, 6.93, 8.73], [4.32, 1.7, 2.43], [8.47, 1.49, 8.68], [0.68, 3.12, 1.22], [0.58, 5.5, 0.09], [6.58, 0.51, 0.79], [8.17, 0.79, 3.53], [9.94, 9.92, 7.99], [2.15, 4.09, 8.36], [2.34, 9.72, 3.83], [0.83, 2.08, 9.64], [3.91, 3.91, 5.17]], "Sr": [[2.06, 8.91, 6.0], [7.71, 10.05, 9.04], [2.64, 7.56, 10.02]]}}, "density": {"method": "The volume that VASP's r²SCAN+rVV10 gave after the learned potential's quench.", "known_error": "It was 4% from the measured density (root mean square) in 45 oxide glasses and dense films.", "g_per_cm3": 7.23}, "thermal_conductivity": {"method": "Calculated by the harmonic theory of Allen and Feldman, in r²SCAN+rVV10 without spin, by our plane-wave PAW DFT code. That relaxed the cell's atoms again at its volume, to 0.003 eV/Å, and found its force constants by perturbation theory, at 500 eV and Γ. They were interpolated to 4×4×4 wavevectors, with the long-ranged forces of the Born charges. A mode's diffusivity sums its couplings to the others by the heat flux, and we gave that sum's delta function a Gaussian's standard deviation of 1.1 meV, which is four spacings of the lower half of the modes. The modes have Bose–Einstein statistics, and the structure is frozen at every temperature. Anharmonicity, the long free paths of sound waves, any electrons' heat and a film's interfaces are left out.", "known_error": "It usually reads low, and it failed its check on films. For about 55 bulk oxide glasses at room temperature, it gave a median 0.8 of the measured value, and 0.65 to 1.1 for eight in ten. About a quarter of those were measured as diffusivities, which we multiplied by our own heat capacities. For 19 oxide and nitride films the median was 0.8 too, but that range was 0.5 to 1.6, and it predicted the changes between one laboratory's films no better than assuming none. In–Zn and In–Ga–Zn oxides read 0.45 to 0.75, and no oxide of Hf or Zr could be checked. Other temperatures are nearly unchecked, and the cold values can be much lower still, as Si₃N₄'s was at 100 K.", "at_300_k_w_per_m_k": 0.844, "along_x_y_and_z_at_300_k_w_per_m_k": [0.826, 0.869, 0.838], "by_temperature_w_per_m_k": {"100 K": 0.409, "150 K": 0.574, "200 K": 0.696, "250 K": 0.783, "300 K": 0.844, "400 K": 0.919, "500 K": 0.96, "600 K": 0.984}}, "dielectric_response": {"method": "Perturbation theory in r²SCAN+rVV10 by our DFT code, on a shifted 2×2×2 mesh, with the ions' part from the harmonic modes at Γ. One soft mode can dominate that part in a cell.", "known_error": "These weren't themselves checked against measurements. In 356 oxide cells both constants were a median 2% above those of a method in VASP, whose static constant erred by about 25% against measured oxides. That one was 1.6 to 1.8 times too high for five of nine films with much La or Zr, and only 0.4 to 0.6 of the four highest measured constants, those of Nb₂O₅, SrTa₂O₆, LaLuO₃ and a bismuth borate.", "electronic_dielectric_constant": 3.93, "static_dielectric_constant": 18.0, "mean_born_charges_e": {"Hf": 4.63, "Mg": 2.12, "N": -2.84, "O": -2.32, "Sr": 2.6}}, "run_times": ["r²SCAN+rVV10 relaxation, perturbation theory with a field and Allen–Feldman sums in our DFT code (102 atoms): 840 s on 16 vCPUs (AMD EPYC)."]}